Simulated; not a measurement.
{"formula": "ZnSnSb2", "space_group": "I-42d", "property": "surface energy and band edges", "of": {"face": "(1 0 1)", "terminations": ["half a plane of Zn, with Sb at 0.70 Å beneath it as cut", "half a plane of Zn, with Sb at 0.55 Å beneath it as cut"]}, "method": {"name": "r²SCAN+rVV10 on a slab, with HSE06 for the band edges that are marked so", "program": "dft", "known_error": "We haven't tested such a face's values against measurement."}, "notes": ["The surface stress is rough: in our test on one face of a metal, it went from 0.8 to 1.9 N/m with the mesh and the thickness.", "The cut leaves half of one plane on each side, and a face that ends in a whole plane can have very different values.", "The cut breaks 6.8 Zn–Sb (2.63 Å) and 2.3 Sn–Sb (2.82 Å) bonds per nm², for the two new faces together.", "The slab's two sides differ, so its energy and stress are their means, and any pair of numbers is in the order of the terminations.", "The slab is bare and stoichiometric. A learned potential (PET-OMat) chose its cut and starting positions, from which r²SCAN+rVV10 relaxed it, with its middle held. A reconstruction may have been missed.", "The remaining notes are on the crystal's structure and ground state.", "With spin–orbit coupling a gap in r²SCAN+rVV10 is usually too narrow, so it needn't be nearer the real one than the gap without."], "caution": "Some of these results are doubtful; see the notes after them.", "values": {"mean_surface_energy_J_per_m2": 0.71, "ionisation_energy_eV": null, "electron_affinity_eV": null, "mean_tensile_surface_stress_averaged_over_directions_N_per_m": 1.0, "outer_atoms_move_out_from_slab_middle_A": [{"Zn": -0.96}, {"Zn": -1.03}]}, "structure": {"cell": {"a": 6.28, "c": 12.601}, "sites": [["Zn", "4a", 0, 0, 0], ["Sn", "4b", 0, 0, 0.5], ["Sb", "8d", 0.2233, 0.25, 0.125]], "relaxed_in": "r²SCAN+rVV10", "starting_structure": "a calculated one from the Materials Project", "slab": {"atoms": 64, "thickness_A": 22.5, "surface_cell": {"a": 6.28, "b": 14.08, "gamma": 90.0}}}, "ground_state": {"method": "r²SCAN+rVV10", "program": "dft", "energy_above_hull_meV_per_atom": 0, "magnetic_order": "none"}, "notes_on_the_results": {"notes": ["Once relaxed, the slab seems to have an electric field inside, which tilts its levels from one face to the other. So its levels are unreliable, and aren't given as values.", "Relaxing moves Zn atoms by up to 1.1 Å, so the values are of a face that has rearranged, and may no longer end as it was cut.", "The slab has no gap, because its faces have states of their own or charge passes between them. Moments or a larger reconstruction could open a gap and lower the energy.", "The values leave out spin–orbit coupling, which takes the crystal's gap from 0.25 to 0.00 eV, and can move both band edges. If it inverts the bands, the real face may have states that cross the gap.", "Another cut of this face gives 0.71 J/m², as the mean of its two sides.", "Another cut of this face gives 0.72 J/m².", "The remaining notes are on the crystal's structure and ground state.", "In r²SCAN+rVV10, a gap as narrow as this crystal's is often half the real one, or less."]}, "run_times": {"this_property": ["The learned potential PET-OMat, screening and relaxations of candidate slabs, 3 runs (at most 128 atoms): from 30 s (1 face) to 3.8 min (13 faces) on 16 vCPUs (Intel Xeon), summing to 5.3 min.", "r²SCAN+rVV10 relaxation in a fixed cell, 12 runs (cell with vacuum): from 2.8 min (24 atoms, 9 k-points, 3 steps) to 77 min (64 atoms, 18 k-points, 5 steps) on 16 vCPUs, summing to 4.1 h.", "r²SCAN+rVV10 single point, 24 runs: from 27 s (24 atoms, 12 k-points, cell with vacuum) to 37 min (48 atoms, 49 k-points, cell with vacuum) on 16 vCPUs, summing to 2.0 h.", "r²SCAN+rVV10 single point, 3 runs: from 39 s (8 atoms, 120 k-points) to 54 s (16 atoms, 60 k-points) on 4 vCPUs, summing to 2.3 min.", "r²SCAN+rVV10 single point, 2 runs (64 atoms, 36 k-points, cell with vacuum): 5.8 to 10 min each on 32 vCPUs.", "r²SCAN+rVV10 single point with band energies, 3 runs (cell with vacuum): from 8.9 min (40 atoms, 16 k-points, bands at 20 k-points) to 26 min (64 atoms, 10 k-points, bands at 14 k-points) on 16 vCPUs (AMD EPYC), summing to 49 min.", "r²SCAN+rVV10 single point with band energies (8 atoms, 75 k-points, bands at 1 k-point): 24 s on 4 vCPUs (AMD EPYC).", "HSE06 single point with band energies, 2 runs (8 atoms, 75 k-points, bands at 3 k-points): 48 to 52 s each on 16 vCPUs (AMD EPYC).", "HSE06 single point, 3 runs (cell with vacuum): from 14 min (24 atoms, 9 k-points) to 36 min (32 atoms, 6 k-points) on 16 vCPUs, summing to 69 min.", "HSE06 single point (48 atoms, 8 k-points, cell with vacuum): 43 min on 32 vCPUs (AMD EPYC).", "HSE06 single point, unfinished (48 atoms, 6 k-points, cell with vacuum): 5.0 h on 32 vCPUs (Intel Xeon).", "Together these used 322 vCPU-hours.", "These runs were for 6 cuts of its faces together."]}}